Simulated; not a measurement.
{"formula": "SrNi5Sn3", "space_group": "Cmcm", "property": "electric field gradients and quadrupole couplings", "method": {"name": "r²SCAN", "program": "our DFT code", "known_error": "In our tests on 74 crystals, 83 quadrupole couplings of various elements lay typically 10% from the measured ones, and within 25% four times in five, though small ones can be far off."}, "notes": ["The gradients are for atoms at rest. Vzz is the tensor's principal value of largest size. A coupling is the size of eQVzz/h, for the isotope's tabulated quadrupole moment Q (Stone, IAEA, INDC(NDS)-0833, 2021). A site's number counts its element's sites in the structure's order.", "Spin–orbit coupling is left out, which can move the gradients at and beside Sn. In our tests it moved some heavy elements' by next to nothing, and Bi's in Bi₂Se₃ by over half."], "caution": "Some of these results are doubtful; see the notes after them.", "structure": {"cell": {"a": 4.055, "b": 12.811, "c": 12.384}, "sites": [["Sr", "4c", 0, 0.1984, 0.25], ["Ni", "4a", 0, 0, 0], ["Ni", "8f", 0, 0.1785, 0.573], ["Ni", "8f", 0, 0.4555, 0.1389], ["Sn", "4c", 0, 0.9213, 0.25], ["Sn", "8f", 0, 0.3702, 0.5437]], "relaxed_in": "r²SCAN", "starting_structure": "a guess, made by putting other elements into a known structure and scaling its cell"}, "values": {"sites": {"Sr": {"Vzz_1e21_V_per_m2": 1.18, "asymmetry": 0.86, "isotope": "87Sr", "quadrupole_coupling_size_MHz": 8.67, "highest_NQR_line_MHz": 1.35}, "Ni1": {"Vzz_1e21_V_per_m2": -1.47, "asymmetry": 0.28, "Vzz_axis": "towards a neighbouring Ni", "isotope": "61Ni", "quadrupole_coupling_size_MHz": 5.77, "highest_NQR_line_MHz": 2.92}, "Ni2": {"Vzz_1e21_V_per_m2": -1.97, "asymmetry": 0.37, "Vzz_axis": "towards a neighbouring Ni", "isotope": "61Ni", "quadrupole_coupling_size_MHz": 7.73, "highest_NQR_line_MHz": 3.95}, "Ni3": {"Vzz_1e21_V_per_m2": 1.72, "asymmetry": 0.48, "Vzz_axis": "at 76° to its shortest bond (to Sn)", "isotope": "61Ni", "quadrupole_coupling_size_MHz": 6.75, "highest_NQR_line_MHz": 3.5}, "Sn1": {"Vzz_1e21_V_per_m2": 14.4, "asymmetry": 0.86}, "Sn2": {"Vzz_1e21_V_per_m2": -8.41, "asymmetry": 0.11}}}, "ground_state": {"method": "r²SCAN", "program": "our DFT code", "energy_above_hull_meV_per_atom": 70, "magnetic_order": "none"}, "notes_on_the_results": {"notes": ["By Löwdin's projections, Ni1's d orbitals hold 8.91 electrons, and dxy + dx²−y² − (dxz + dyz)/2 − dz² is +0.09, with z along the axis of Vzz; Ni2's d orbitals hold 8.96 electrons, and dxy + dx²−y² − (dxz + dyz)/2 − dz² is +0.06, with z along the axis of Vzz; Ni3's d orbitals hold 8.94 electrons, and dxy + dx²−y² − (dxz + dyz)/2 − dz² is −0.02, with z along the axis of Vzz. These counts move charge from anions to cations, so they compare only between sites with like neighbours, and to about 0.03 electron. A positive imbalance makes Vzz more positive, but uneven p orbitals, which aren't counted, often outweigh it.", "The gradient at Ni1, Ni2 and Ni3 is less sure than the known error says. In our repeats of gradients over 0.3 × 10²¹ V/m² that passed our other checks, our DFT code's and VASP's sizes differed by over a quarter at 17 of 48 sites of Ni and 12 of 44 of Ir, against 4% of all others.", "At Sr, Sn1 and Sn2, a coarser mesh of k-points may change the gradient by up to a quarter, or by 0.04 × 10²¹ V/m² where it is small.", "Where the asymmetry is near 1, Vzz's sign and axis say little."]}, "run_times": {"this_property": ["Our DFT code, r²SCAN single point with electric field gradients, 2 runs (18 atoms): 40 s (288 k-points) and 1.7 min (640 k-points) on 16 vCPUs (Intel Xeon).", "Our DFT code, r²SCAN single point (18 atoms, 288 k-points): 64 s on 16 vCPUs (Intel Xeon).", "Together these used 54 vCPU-minutes."]}}